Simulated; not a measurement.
{"formula": "Au2SbAs", "space_group": "R-3m", "property": "orbital make-up of the electronic states", "method": {"name": "r²SCAN, with Löwdin's projections of the states", "program": "our DFT code", "known_error": "In our tests on 61 crystals, our DFT code and VASP agreed within 0.05 eV on a centre and 1 point on a share nine times in ten, but another choice of orbitals often changes a share by 10 to 60% of itself, and typically moves a centre by 0.1 eV, or by 0.3 for an early metal's d and 0.7 for a metal's p."}, "notes": ["Our DFT code projects the states on free atoms' orbitals, made orthogonal by Löwdin's method, and our own script averages over energy, so counts and shares are approximate.", "A shell's centre is the mean energy of the middle 80% of its filled states, over all its element's atoms, and its marks are the means around their 10% and 90% points. Its count includes its share of the bonds, so a formally empty shell has one too.", "Energies are from the Fermi level, and states are counted down to −12 eV, or −17 for Sb 5s, Sb 5p, As 4s and As 4p. A shell may have gaps between its marks, so its centre is a mean and needn't be a level. Weight in a distant band can pull a mark far out, and the centre too.", "Densities of states are of both spins, and are converged to about 5%, except beside narrow peaks and in dips. Those at the Fermi level are averaged over about 0.1 eV, so beside a steep edge they take in its tail.", "The rest of the states lies in shells that aren't named, such as most elements' outer s, or in no orbital, as between the atoms. Most metals' empty p shells aren't projected on, so their neighbours' counts and shares take in part of that weight.", "These states are calculated without spin–orbit coupling, which would split Au 5d and Sb 5p."], "structure": {"cell": {"a": 3.946, "c": 18.901}, "sites": [["Au", "6c", 0, 0, 0.2434], ["Sb", "3a", 0, 0, 0], ["As", "3b", 0, 0, 0.5]], "relaxed_in": "r²SCAN", "starting_structure": "a calculated one from the Alexandria database"}, "values": {"filled_shells": {"Au 5d": {"electrons_per_atom": 9.6, "centre_eV": -4.85, "lower_mark_eV": -6.1, "upper_mark_eV": -3.3}, "Sb 5s": {"electrons_per_atom": 1.9, "centre_eV": -9.35, "lower_mark_eV": -11.0, "upper_mark_eV": -2.6}, "Sb 5p": {"electrons_per_atom": 3.2, "centre_eV": -3.69, "lower_mark_eV": -6.6, "upper_mark_eV": -0.6}, "As 4s": {"electrons_per_atom": 1.9, "centre_eV": -10.97, "lower_mark_eV": -12.4, "upper_mark_eV": -3.4}, "As 4p": {"electrons_per_atom": 3.7, "centre_eV": -3.55, "lower_mark_eV": -6.5, "upper_mark_eV": -0.5}}, "states_at_the_fermi_level_per_eV_per_atom": 0.44, "mean_states_per_eV_per_atom_in_ranges_from_the_fermi_level": {"−1.5 to 0 eV": 0.46, "−0.3 to 0 eV": 0.44, "0 to 0.3 eV": 0.45, "0 to 1.5 eV": 0.44}, "shares_at_the_fermi_level_percent": {"As 4p": 37, "Sb 5p": 33, "Au 5d": 15, "Sb 5s": 2, "As 4s": 2, "the rest": 11}, "states_at_the_fermi_level_per_eV_per_atom_of_its_element": {"Au 5d": 0.14, "Sb 5s": 0.033, "Sb 5p": 0.59, "As 4s": 0.031, "As 4p": 0.66}}, "ground_state": {"method": "r²SCAN", "program": "our DFT code", "energy_above_hull_meV_per_atom": 113, "magnetic_order": "none"}, "notes_on_the_results": {"notes": ["Within 1.5 eV of the Fermi level the density of states, per eV and atom and averaged over about 0.1 eV, is highest (0.52) at +0.45 eV. Within 1.5 eV of the Fermi level it is lowest (0.32) at +1.40 eV.", "The remaining notes are on the crystal's structure and ground state.", "The crystal's relaxation began in space group C2/m with 4 atoms in the primitive cell, and ended within 0.03 Å of the higher symmetry of space group R-3m."]}, "run_times": {"this_property": ["Our DFT code, r²SCAN single point with density of states (4 atoms, 11×11×11 k-mesh, 20×20×20 k-mesh for the density of states): 36 s on 16 vCPUs (AMD EPYC)."]}}